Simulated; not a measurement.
{"formula": "BiMnIn2S6", "space_group": "P-1", "property": "altermagnetism and spin splitting", "method": {"name": "r²SCAN", "program": "dft", "known_error": "Its classing of a given order agreed with a second analysis for all 137 antiferromagnets in our tests, so it is as sure as the calculated order and structure."}, "notes": ["These values belong to the calculated collinear order, which may well not be the real one, and another order would have others.", "The values leave out spin–orbit coupling.", "The remaining notes are on the crystal's structure and ground state.", "Without spin–orbit coupling, the gap in r²SCAN of a compound of Pb, Bi or Po can be far wider than the real one, as it is in PbTe and Bi₂Te₃.", "r²SCAN can choose the wrong magnetic order, or give one to a crystal that really has none."], "caution": "The crystal's structure or ground state is in some doubt; see the notes after the results.", "values": {"is_altermagnet": false, "largest_spin_moment_within_a_sphere_μB": 3.7}, "structure": {"cell": {"a": 6.741, "b": 8.269, "c": 8.802, "alpha": 87.78, "beta": 81.29, "gamma": 83.08}, "sites": [["Bi", "2i", 0.2454, 0.0947, 0.403], ["Mn", "2i", 0.2494, 0.7383, 0.7705], ["In", "2i", 0.2073, 0.5875, 0.2599], ["In", "2i", 0.2909, 0.2312, 0.9151], ["S", "2i", 0.0739, 0.1247, 0.138], ["S", "2i", 0.1347, 0.4699, 0.7799], ["S", "2i", 0.1376, 0.7724, 0.4841], ["S", "2i", 0.3448, 0.0137, 0.7135], ["S", "2i", 0.3679, 0.7333, 0.0347], ["S", "2i", 0.4336, 0.3695, 0.3651]], "relaxed_in": "r²SCAN", "starting_structure": "a calculated one from the Alexandria database"}, "ground_state": {"method": "r²SCAN", "program": "dft", "energy_above_hull_meV_per_atom": 94, "magnetic_order": "antiferromagnetic"}, "notes_on_the_results": {"notes": ["In the calculated order, spins are parallel out to 6.40 Å, and opposed in half of the Mn–Mn pairs at 6.56 Å and in all at 6.74 Å. The real crystal's pattern can be another.", "It isn't an altermagnet, since a translation takes one spin's atoms to the other's, which makes the two spins' bands the same at every k-point. None of the orders that were searched is one.", "The remaining notes are on the crystal's structure and ground state.", "The crystal's relaxation began in space group C2/c with 20 atoms in the primitive cell, and didn't keep that symmetry.", "The ground state's band edges weren't searched for again with spin–orbit coupling, so its gap with that may be too wide."]}}